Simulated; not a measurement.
{"formula": "K5AgO2S", "space_group": "P4/mmm", "property": "point defect", "of": {"defect": "S on O's site"}, "method": {"name": "r²SCAN+rVV10 supercell at one k-point, searched from several starting structures in PBEsol, corrected for its size, and set against HSE06's band edges", "program": "VASP 6.6.1, with our DFT code for the band edges and the permittivity, and pydefect 0.10.1 for the correction"}, "notes": ["Charges from +2 to −2 were calculated, in a supercell of 54 atoms whose images lie 11.6 Å apart. There, at one mean-value k-point, away from Γ, VASP relaxed 13 defect structures with PBEsol, and then, with r²SCAN+rVV10, the best at each charge that the defect held. A relaxation stops, often at its first step in the second functional, once it is predicted to gain under 4 meV more in the first or 8 meV in the second, and that gain is counted. One that runs out of steps may have up to 50 meV left. The size correction (after Kumagai and Oba) uses a static permittivity of 7.2 to 8.4 by axis.", "An electron that might trap itself beside it wasn't sought. Only the nearest neighbours are listed, so longer bonds may be left out.", "The remaining notes are on the crystal's structure and ground state.", "r²SCAN+rVV10 puts Cu's and Ag's filled d levels too high, so such a compound's gap is typically 0.6 to 1.1 eV too narrow, and can close."], "caution": "Some of these results are doubtful; see the notes after them.", "structure": {"cell": {"a": 5.166, "c": 9.114}, "sites": [["K", "1a", 0, 0, 0], ["K", "4i", 0, 0.5, 0.2394], ["Ag", "1b", 0, 0, 0.5], ["O", "2g", 0, 0, 0.2803], ["S", "1c", 0.5, 0.5, 0]], "relaxed_in": "r²SCAN+rVV10", "starting_structure": "a calculated one from the Open Quantum Materials Database"}, "values": {"stable_charges": null, "transition_levels": null, "formation_energy_with_fermi_level_at_valence_band_top_eV": null, "formation_energy_with_fermi_level_in_mid_gap_eV": null}, "ground_state": {"method": "r²SCAN+rVV10", "program": "our DFT code", "energy_above_hull_meV_per_atom": 33, "magnetic_order": "none"}, "notes_on_the_results": {"notes": ["The band edges are HSE06's, by our DFT code, 2.9 eV apart. Aligned by the mean electrostatic potential, HSE06's valence-band top lies 0.70 eV below r²SCAN+rVV10's, and its conduction-band bottom 0.47 eV above r²SCAN+rVV10's, whose gap is 1.76 eV with the supercell's settings. Unless it is said below, a deep level stays put while those edges move, so its depth changes by that edge's shift.", "The defect's levels aren't settled, since at a charge of −1 and −2 the whole cell rearranged. Started from the same rearrangement, the perfect supercell gains nothing that matters in PBEsol, so the rearrangement is the defect's own, and reaches too far for this cell.", "The study goes on without counting those runs of the defect, so none of the numbers below is settled. That leaves no calculated state at a charge of −1 and −2, though one there may be stable. It may lie far lower, so any formation energy below may be far too high, and any charge beyond those that were calculated is a guess. As the Fermi level rises through the gap, the defect's charge goes from +1 to 0. (+1/0) lies 0.35 eV above the valence-band top and 2.58 eV below the conduction-band bottom: its hole traps itself on and around one O (one with 1 Ag and 5 K neighbours). That comes from the closed shell's own orbital, counted from the band edge, which avoids the self-interaction that spreads such a carrier. This level moves with that edge, so HSE06's shift is no part of its depth. This study doesn't try the perfect crystal, which may trap a hole as deeply by itself.", "At a charge of 0, it has 1 Ag at 2.21 Å and 5 K at 2.85 to 2.91 Å, where O had 1 Ag at 2.00 Å and 5 K at 2.55 to 2.61 Å. At a charge of +1 the defect has the trapped hole. 36% of its orbital is on one O, with 26% on one Ag and 16% on one S nearby. The O's bond to Ag, of 1.97 Å, shortens by 0.07 Å, and its 5 bonds to K, of 2.38 to 2.60 Å, lengthen by between 0.07 and 0.12 Å.", "Formation energy, not settled: 1.90 eV with the Fermi level in mid-gap (1.55 eV at the valence-band top and 1.90 eV at the conduction-band bottom), under the conditions of growth that favour the defect most, with chemical potentials, counted from the elements at 0 K, of −2.89 eV for S and −2.72 eV for O, in equilibrium with solid K₂O from the Materials Project and solid K₂S from the Materials Project. These energies put the crystal 33 meV per atom above its competing phases of other formulas, so it is taken as level with them, which narrows the chemical potentials' range or fixes them.", "At a charge of +1 the defect can capture an electron from the conduction-band bottom, which frees 2.58 eV. Its luminescence isn't settled, since its levels aren't, so these numbers are only for information. The atoms then move, by 2.4 amu^½ Å in mass-weighted distance, and give 0.66 eV to phonons, so the emission peaks at 1.93 eV. Of that relaxation, 0.36 eV is the correction for the cell's size, mostly for the ions' polarisation beyond it. The motion and its forces are only those within the cell. By the forces that set off that motion, the phonons' mean energy is 52 meV, and so the Huang–Rhys factor is 13. That makes the band 0.43 eV wide at half its height in the cold, and 0.50 eV at 300 K. The two states' parabolas cross 1.4 eV up, which is the classical barrier to capture without light. Any error in HSE06's gap passes into these energies.", "At a charge of 0, −1 and −2 at least one starting structure didn't settle, or rearranged the whole cell, and is left out.", "These further numbers aren't settled. A state at a charge of −1 isn't counted, since the whole cell rearranged. If it is counted, then by r²SCAN+rVV10's own states, at 0 and −1, without the trapped one, (0/−1) lies 0.12 eV below the conduction-band bottom. A carrier in a wide orbital is counted from its band edge there, and moves with it from r²SCAN to HSE06. The energy of so spread an electron depends on the cell. At its one k-point, the perfect crystal's lowest empty level lies 0.24 eV above the conduction-band bottom."], "on_the_method": {"known_error": "This sort of defect wasn't checked systematically, but donors' levels deeper than 0.1 eV were 0.4 eV from measured ones on average, and anion vacancies' 0.6 eV; formation energies were 0.5 eV off for Schottky and Frenkel pairs, nearly all in halides, and a like calculation of neutral oxygen vacancies was 0.8 eV off."}}, "run_times": {"this_property": ["Our DFT code, r²SCAN single point, 2 runs (9 atoms): 5 s (75 k-points) and 7 s (150 k-points) on 4 vCPUs.", "Our DFT code, r²SCAN single point with band energies, 3 runs (9 atoms): from 5 s (75 k-points, bands at 22 k-points) to 15 s (75 k-points, bands at 45 k-points) on 4 vCPUs (Intel Xeon), summing to 34 s.", "Our DFT code, HSE06 single point with band energies (9 atoms, 75 k-points, bands at 3 k-points): 51 s on 16 vCPUs (Intel Xeon).", "Our DFT code, r²SCAN DFPT Γ-point phonons, permittivity and Born charges with their ground state (9 atoms, 64 k-points, further k-points of its own for the field's response): 59 s on 4 vCPUs (Intel Xeon Platinum 8488C).", "pydefect, finite-size charge corrections, 14 runs: 2 to 4 s each on 4 vCPUs (AMD EPYC), summing to 46 s.", "Its runs, timed or not, include those on the perfect crystal, and any on an element, but not those behind its hull of competing phases."]}}